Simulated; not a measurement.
{"formula": "Li4MnFeO6", "space_group": "C2", "property": "orbital make-up of the electronic states", "method": {"name": "r²SCAN+U (U = 1.7 eV on Mn and 2.5 eV on Fe), with Löwdin's projections of the states", "program": "our DFT code", "known_error": "In our tests on eleven compounds of Cr to Ni, VASP's U, which acts on other orbitals than our DFT code's, gave the d states 1 to 9 points more of the valence edge, in one made the lowest empty state another band's, and moved the d states' centre up by up to 0.4 eV and the anion's p down by up to 0.6 in the five where those were compared, while another choice of orbitals often changes a share by 10 to 60% of itself."}, "notes": ["Our DFT code projects the states on free atoms' orbitals, made orthogonal by Löwdin's method, and our own script averages over energy, so counts and shares are approximate.", "A shell's centre is the mean energy of the middle 80% of its filled states, over all its element's atoms, and its marks are the means around their 10% and 90% points. Its count includes its share of the bonds, so a formally empty shell has one too.", "What a shell has below the lowest energy that is counted, as in the 2s bands of N, O and F, is left out, so its count can be short.", "Energies are from the valence-band top, and states are counted down to −12 eV. A shell may have gaps between its marks, so its centre is a mean and needn't be a level. Weight in a distant band can pull a mark far out, and the centre too.", "The U lowers the filled states of the shell that it acts on and raises the empty ones, so these figures depend on its size.", "The shares of the highest filled and the lowest empty state are means over any states that are degenerate with them. Those within 0.3 eV can differ, since a flatter band nearby can outweigh that state.", "The rest of the states lies in shells that aren't named, such as most elements' outer s, or in no orbital, as between the atoms. Most metals' empty p shells aren't projected on, so their neighbours' counts and shares take in part of that weight.", "The remaining notes are on the crystal's structure and ground state.", "In our tests on oxides, the gap in r²SCAN with a U missed measured ones by 0.5 eV on average, and was about as often too wide as too narrow.", "r²SCAN+U can choose the wrong magnetic order, or give one to a crystal that really has none."], "caution": "The crystal's structure or ground state is in some doubt; see the notes after the results.", "structure": {"cell": {"a": 4.91, "b": 8.67, "c": 4.98, "beta": 108.28}, "sites": [["Li", "2a", 0, 0, 0], ["Li", "2a", 0, 0.3187, 0], ["Li", "2a", 0, 0.65, 0], ["Li", "2b", 0, 0.1577, 0.5], ["Mn", "2b", 0, 0.4963, 0.5], ["Fe", "2b", 0, 0.829, 0.5], ["O", "4c", 0.2229, 0.653, 0.7288], ["O", "4c", 0.2372, 0.4822, 0.2676], ["O", "4c", 0.243, 0.8385, 0.2814]], "relaxed_in": "r²SCAN+U (U = 1.7 eV on Mn and 2.5 eV on Fe)", "starting_structure": "a calculated one from the Open Quantum Materials Database"}, "values": {"filled_shells": {"Mn 3d": {"electrons_per_atom": 4.8, "centre_eV": -4.24, "lower_mark_eV": -6.1, "upper_mark_eV": -1.6}, "Fe 3d": {"electrons_per_atom": 5.6, "centre_eV": -5.97, "lower_mark_eV": -7.3, "upper_mark_eV": -2.4}, "O 2p": {"electrons_per_atom": 5.1, "centre_eV": -3.03, "lower_mark_eV": -5.5, "upper_mark_eV": -1.2}}, "shares_within_0.3_eV_of_the_valence_band_top_percent": {"O 2p": 76, "Fe 3d": 19, "Mn 3d": 2, "the rest": 3}, "shares_within_0.3_eV_of_the_conduction_band_bottom_percent": {"O 2p": 66, "Fe 3d": 28, "Mn 3d": 2, "the rest": 5}, "shares_of_the_highest_filled_state_percent": {"O 2p": 78, "Fe 3d": 18, "Mn 3d": 2, "the rest": 2}, "shares_of_the_lowest_empty_state_percent": {"O 2p": 64, "Fe 3d": 28, "Mn 3d": 2, "the rest": 6}}, "ground_state": {"method": "r²SCAN+U", "program": "our DFT code", "energy_above_hull_meV_per_atom": 10, "magnetic_order": "antiferromagnetic"}, "notes_on_the_results": {"notes": ["The remaining notes are on the crystal's structure and ground state.", "The electrons with a U may settle in several states, and this is the lowest that a search found in this cell."]}, "run_times": {"this_property": ["Our DFT code, r²SCAN+U single point with density of states (24 atoms, 150 k-points, 972-point k-mesh for the density of states, spin-polarised): 2.3 min on 16 vCPUs (Intel Xeon)."]}}